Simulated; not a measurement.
{"formula": "Zr5Sb3N", "space_group": "P6_3/mcm", "property": "optical response and colour of a metal", "method": {"name": "r²SCAN", "program": "dft", "known_error": "In our tests on 21 metals, its reflectance near 633 nm missed the measured one by 4 percentage points in the median, but by 19 to 28 in copper, TiN and AuAl₂, and in an earlier test by 38 in VN."}, "notes": ["The spectrum is that of independent particles, without local fields or spin–orbit coupling. The free electrons' damping isn't calculated, but taken as 0.1 eV. The transitions between bands are smeared by 0.1 eV, and their lifetimes, which would smooth peaks and dips, are left out.", "A reflectance is a flat surface's at normal incidence, and the colour is that of its mirror reflection in daylight. They and ε are means over polarisations. The film is free-standing and has that mean ε, and the sunlight is AM1.5G. The sphere is far smaller than the wavelength, and a value for a range is a mean over photon energy.", "The lowest plasmon is taken as the first energy at which ε₁ rises through zero with an ε₂ under 2, or under 5 if that zero is sharp. The strongest peak of energy loss can lie far higher. Over 8 eV ε₁ often grazes zero, so the plasmon can be many eV wide, and another zero could have counted. Its energy hasn't been tested against measurement."], "structure": {"cell": {"a": 8.368, "c": 5.848}, "sites": [["Zr", "4d", "1/3", "2/3", 0], ["Zr", "6g", 0.2192, 0, 0.25], ["Sb", "6g", 0.5966, 0, 0.25], ["N", "2b", 0, 0, 0]], "relaxed_in": "r²SCAN", "starting_structure": "a calculated one from the Alexandria database"}, "values": {"unscreened_plasma_energy_of_free_electrons_eV": 2.48, "least_unscreened_plasma_energy_over_polarisations_eV": 2.05, "polarisation_of_plasmon_and_onset": "along c", "lowest_plasmon_eV": 16.99, "interband_onset_eV": null, "reflectance_percent": {"450 nm": 49, "550 nm": 49, "633 nm": 54, "650 nm": 55}, "permittivity_at_633_nm": {"ε1": 0.75, "ε2": 19}, "interband_ε2": {"0.5 eV": 55, "0.75 eV": 41, "1 eV": 31, "1.25 eV": 28, "1.5 eV": 28, "2 eV": 19, "3 eV": 13, "5 eV": 11}, "colour_CIELAB": {"L*": 76, "a*": 4, "b*": 1, "C*": 4}, "sunlight_absorbed_by_an_opaque_piece_percent": 45, "daylight_through_a_10_nm_film_percent": 26, "width_of_hyperbolic_range_eV": 0.0, "absorption_of_a_small_sphere_in_water_um2_per_um3": {"400 to 700 nm": 15, "700 to 1350 nm": 4.7}, "mean_interband_ε2_from_800_to_2500_nm": 35}, "ground_state": {"method": "r²SCAN", "program": "dft", "energy_above_hull_meV_per_atom": 30, "magnetic_order": "none"}, "notes_on_the_results": {"notes": ["The free electrons' plasma energy is 2.48 eV (2.0 across c and 3.2 along c). The plasmon is given for light polarised along c, where the crystal conducts best. That polarisation's ε₁ first rises through zero at 1.02 eV, but with an ε₂ of 26 that is too damped to count as a plasmon. The lowest zero that is sharp, or has little loss, is the plasmon at 16.99 eV.", "For light polarised along c, the ε₂ of the transitions between bands is already over 1 at 0.3 eV, the lowest energy that is looked at, so no onset is given. A clear window, in which it stays under 1 just above the plasmon, is looked for only where the plasmon lies under 5 eV.", "At 633 nm, by axis, ε is −3.3 + 18i across c and 8.8 + 22i along c. Depending on the polarisation, it reflects 56% across c and 50% along c, a contrast of 5 points by the unrounded values.", "The absorption of a small sphere of it in water has no strong, clear peak between 0.5 and 5 eV, but rises to 40 μm² per μm³ by 5 eV. The sphere's plasmon needs ε₁ near −3.5 and a small ε₂.", "From 4.69 eV to 5.55 eV, ε₁ is negative for one polarisation and positive for another, and that is the widest of several such stretches. But to count as hyperbolic it has to be larger in size than ε₂ in both, and no such range is 0.05 eV wide. Within that stretch it comes nearest at 5.18 eV, where ε is 2.9 + 12i across c and −2.6 + 10i along c."]}, "run_times": {"this_property": ["r²SCAN single point with independent-particle optics (18 atoms, 216 k-points, 263 bands, k·p interpolation between the k-points): 2.8 min on 4 vCPUs (AMD EPYC)."]}}